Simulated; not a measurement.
{"formula": "Y3RhIr2InSn2", "space_group": "Amm2", "property": "Mössbauer parameters", "of": {"nucleus": "193Ir"}, "method": {"name": "r²SCAN", "program": "dft", "known_error": "These runs use's own PAW data, which differ from the ground state's."}, "notes": ["Spin–orbit coupling is left out, which can move the gradients at and beside Ir, In and Sn. In our tests it moved some heavy elements' by next to nothing, and Bi's in Bi₂Se₃ by over half."], "structure": {"cell": {"a": 3.852, "b": 13.015, "c": 7.554}, "sites": [["Y", "2a", 0, 0, 0], ["Y", "4d", 0, 0.2041, 0.388], ["Rh", "2a", 0, 0, 0.5977], ["Ir", "4e", 0.5, 0.1684, 0.0882], ["In", "2b", 0.5, 0, 0.3321], ["Sn", "4e", 0.5, 0.1291, 0.7207]], "relaxed_in": "r²SCAN", "starting_structure": "a calculated one from the Open Quantum Materials Database"}, "values": {"sites": {"Ir": {"isomer_shift_mm_per_s": 1.06, "quadrupole_splitting_mm_per_s": 5.93, "Vzz_1e21_V_per_m2": 38.1, "asymmetry": 0.25, "Vzz_axis": "along a"}}}, "ground_state": {"method": "r²SCAN", "program": "dft", "energy_above_hull_meV_per_atom": 4, "magnetic_order": "none"}, "notes_on_the_results": {"notes": ["The parameters are for atoms at rest. Velocities are for the γ ray of 73 keV. The splitting has the sign of eQVzz, for the ground level's tabulated quadrupole moment Q of +751 mb (Stone, IAEA, INDC(NDS)-0833, 2021).", "By Löwdin's projections in the DFT code, Ir's d orbitals hold 8.22 electrons, and dxy + dx²−y² − (dxz + dyz)/2 − dz² is −0.04, with z along the axis of Vzz. These counts move charge from anions to cations, so they compare only between sites with like neighbours, and to about 0.03 electron. A positive imbalance makes Vzz more positive, but uneven p orbitals, which aren't counted, often outweigh it.", "The isomer shift is against Ir metal, from the density at the nucleus by a straight line that is fitted to the measured shifts of 7 sites. So few sites make the known error itself unsure, and five of them are complex ions, which we calculated in salts of our own choice."]}, "run_times": {"this_property": ["r²SCAN single point with electric field gradients (9 atoms, 2,112 k-points): 5.0 min on 4 vCPUs (Intel Xeon).", "r²SCAN single point with electric field gradients on a coarser k-mesh as a check (9 atoms, 1,056 k-points): 1.9 min on 4 vCPUs (Intel Xeon).", "r²SCAN single point (9 atoms, 480 k-points): 52 s on 4 vCPUs (AMD EPYC).", "Together these used 31 vCPU-minutes."]}}